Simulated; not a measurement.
{"property": "capture of carriers at a defect's level", "host": "β-Ga₂O₃", "formula": "Ga2O3", "space_group": "C2/m", "defect": "Mg on a site of Ga next to a vacancy of O", "symbol": "Mg_Ga–v_O", "level": "(0/-1)", "lies_on": "site 1 of O's 3 kinds (3 Ga at a mean 1.91 Å in the crystal) and site 2 of Ga's 2 kinds (6 O at a mean 2.00 Å in the crystal)", "method": "Every value is calculated by DFT, and not measured, in our plane-wave PAW DFT code. Each is under its method's name: the screened hybrid HSE06; DD-r²SCAN, which is r²SCAN with a share of 1/ε∞ = 0.265 of unscreened exact exchange; the middle-range hybrid HISS; or plain r²SCAN, whose gap is too narrow. The cell has 170 sites, on r²SCAN's lattice, with one mean-value k-point and smooth cutoffs centred on 510 eV (HSE06 and HISS) and 540 eV (DD-r²SCAN and r²SCAN). Each charge's start came from a search of many sites, shapes and spins in r²SCAN and HSE06, on an earlier build. HSE06 relaxed those starts. To find two states that a downhill path joins, one charge's structure is then given the other charge and relaxed. Each method relaxed both states at those spins, and followed each along the line through the minima, with closed shells kept unpolarised. Lower electronic states were searched for at both minima's structures, and not at the other points. The points take a looser SCF tolerance than the default, which moved a test's energy by under 0.2 meV. Where the carrier leaves its orbital on the defect, the difference of the two curves is extended as a straight line. Levels have Kumagai and Oba's correction (Phys. Rev. B 89, 195205), and count from that method's own band edges. The ions beyond the cell are added, as a second vibration that a point charge displaces, to the relaxation energies, Huang–Rhys factors, light, barriers and cross-sections. Cross-sections follow Alkauskas, Yan and Van de Walle (Phys. Rev. B 90, 075202), on each method's anharmonic curves. All take HSE06's electron–phonon coupling with the bands within 26 meV of the edge, uncorrected for the cell's charge, and a point charge's Sommerfeld factor at HSE06's harmonic mean mass. That analysis is by our own code. There is no spin–orbit coupling, dispersion term, vibrational entropy or narrowing of the gap by vibrations.", "lab_check": {"result": "This kind missed most of the marks that were set before it was compared with measurements. Only its levels passed. The figures are HSE06's, mostly for Si, Ge and GaN, and no gate oxide or silicon nitride was checked.", "levels": "Passed in HSE06 and DD-r²SCAN, and missed in the other two. 55 of 57 were found, and missed by 0.13 eV on average (10% of the gap), and by up to 0.67. DD-r²SCAN's missed by 0.13, HISS's by 0.18 and r²SCAN's by 0.28. Differences within a host missed by 0.14 eV, which is 90% of their mean size, though those over 0.2 eV had the right sign in 93% of pairs. The only three in oxides (Ga₂O₃ and ZnO) were all about 0.4 eV too shallow (34 to 71% of their depth). HSE06's gaps of GaN and AlN are 8% too narrow, and the other hybrids' 5 to 16% too wide. Oxides' gaps may be further off.", "relaxation_energies": "Missed. 20 were too large by 0.17 eV on average (53% of the measured mean), as an offset and not a factor, and the other hybrids' were larger still. In GaN about 0.07 eV of that comes from how the measured ones are defined. Changes within a host were good to 28%, and those over 0.1 eV had the right sign in 96% of pairs. Ten phonon energies were 37% too low, largely as they leave out the ions beyond the cell.", "light": "Missed. All 16 energies were too low, by 0.45 eV on average (17%; DD-r²SCAN's missed by 12% and HISS's by 11%) and by up to 1.3 in ZnO, though changes over 0.2 eV within a host all had the right sign. Ten widths in GaN were within 11% on average, but their order was unreliable.", "cross_sections": "Missed badly. 30 of 44 got a value. The 16 that release under three times their relaxation energy were off by a median factor of 10, and by up to 10⁵. The other 14 were off by a median factor of about 6,000, and by up to 10¹⁰ or more, nearly all too low, as were all 7 at attractive centres.", "barriers": "Missed. The cross-sections' own had a value for only 11, which missed by 0.02 eV on average, or as much as their size. Of the 16 classical barriers on the curves, 8 were under 0.1 eV, and the rest were 0.12 to 2.3 eV. So a high barrier or a small cross-section here doesn't show that the real capture is slow."}, "known_error": "A random sample, of 69 levels of 25 defects, was repeated in HSE06 in a cell about twice as large, at one k-point. In gaps over 2 eV the levels moved by 0.3% of the gap on average, the relaxation energies by 1.5% of their mean and the barriers by 5% of theirs. In narrower gaps those were 1.3%, 7% and 27%, the last mostly in a few cases. Cross-sections typically moved under twofold, but at worst by over 10⁵ (in Ge). By the later, fuller set of those repeats, about one in nine distances between the minima, and one in seven Huang–Rhys factors, moved by 10% or more. Searching 26 crossings in all coordinates changed their barriers by about 20% of their mean, and lowered 5 by over 0.1 eV. In a small cell, VASP's HSE06 repeated 172 sums of the two relaxation energies to 0.3% of their mean in the wider gaps, and to 0.5% in the narrower. In one more it ended in another electronic state, and was 55% higher. A barrier that rests on an extended curve is rough. Searching 61 defects again, with three times the random moves, found a lower state at 7 of their 183 stable charges (4%).", "definitions": "Q is the mass-weighted distance along the straight line from the higher charge's minimum (x = 0) to the lower's (x = 1). A charge's relaxation energy is its energy at the other's structure above its own minimum. Its phonon energy is from the cell's curvature along Q about that minimum, and its Huang–Rhys factor counts the phonons in its relaxation. A barrier on the curves is the least classical energy at which the two states meet, with the carrier at its band's edge. Tunnelling or a crossing off the line can make a real activation energy far lower, and a repulsive centre's field adds to it. Marcus's is (released − λ)²/4λ, for the mean relaxation energy λ, where the two are within twofold. A capture is inverted if it releases more than the final charge's relaxation energy. Light's energies are vertical ones, between the level and that band's edge. They're given where they lie in the gap and both charges keep the carrier on the defect, and don't show that it glows. A width is at half height, for a Gaussian. It takes one vibration along the line for all those in the cell, and so is narrower than they would give wherever soft and stiff ones both take part. A cross-section is for direct capture by many phonons alone, into one final structure, and is the coefficient over √(3kT/m), with the density-of-states mass. It leaves out capture through excited or hydrogen-like states, other vibrations, Auger capture and light, so a real one can be far larger. The carrier is taken to be in its band, though many oxides trap holes by themselves. A host's atom between the sites, with an empty site beside it, has sometimes just swung aside by about 1 Å, with its bonds whole. A small v is a vacancy.", "notes_with_values_in_HSE06_unless_they_name_another_method": ["In this host HSE06 traps a hole with no defect, about 0.24 eV from its band's edge. So a defect binds one only by as much as its level is deeper than that.", "Some of these results are doubtful; see the notes after them."], "band_gap_eV": {"HSE06": 4.21, "DD-r²SCAN": 5.54, "HISS": 5.39, "r²SCAN": 3.02}, "level_above_valence_band_eV": {"HSE06": 3.15, "DD-r²SCAN": 4.03, "HISS": 3.94, "r²SCAN": 2.26}, "distance_between_the_minima_u½Å": {"HSE06": 4.76, "DD-r²SCAN": 4.86, "HISS": 5.83, "r²SCAN": 4.57}, "longest_move_of_an_atom_Å": {"HSE06": 0.41, "DD-r²SCAN": 0.42, "HISS": 0.58, "r²SCAN": 0.38}, "part_of_each_relaxation_energy_from_ions_beyond_the_cell_eV": 0.3, "states": [{"charge": 0, "net_spin_μB": 1, "structure_in_HSE06": "One Mg lies on a 6-fold site of Ga, with 5 O at 1.96 to 2.11 Å. A 3-fold site of O is empty, 2.12 Å from the Mg.", "relaxation_energy_eV": {"HSE06": 1.61, "DD-r²SCAN": 1.74, "HISS": 2.09, "r²SCAN": 1.43}, "phonon_energy_meV": {"HSE06": 23, "DD-r²SCAN": 24, "HISS": 26, "r²SCAN": 22}, "Huang_Rhys_factor": {"HSE06": 60.0, "DD-r²SCAN": 64.0, "HISS": 72.0, "r²SCAN": 54.0}}, {"charge": -1, "net_spin_μB": 0, "structure_in_HSE06": "One Mg lies on a 6-fold site of Ga, with 5 O at 1.98 to 2.09 Å. A 3-fold site of O is empty, 2.08 Å from the Mg.", "relaxation_energy_eV": {"HSE06": 1.24, "DD-r²SCAN": 1.32, "HISS": 1.42, "r²SCAN": 1.12}, "phonon_energy_meV": {"HSE06": 22, "DD-r²SCAN": 22, "HISS": 22, "r²SCAN": 22}, "Huang_Rhys_factor": {"HSE06": 46.0, "DD-r²SCAN": 50.0, "HISS": 54.0, "r²SCAN": 41.0}}], "electron_capture": {"reaction": "Mg_Ga–v_O(0) + e⁻ → Mg_Ga–v_O(-1)", "centre": "neutral", "energy_released_eV": {"HSE06": 1.05, "DD-r²SCAN": 1.51, "HISS": 1.45, "r²SCAN": 0.76}, "barrier_on_the_curves_eV": {"HSE06": 0.01, "DD-r²SCAN": 0.01, "HISS": 0.0, "r²SCAN": 0.04}, "Marcus's_barrier_eV": {"HSE06": 0.02, "DD-r²SCAN": 0.0, "HISS": 0.01, "r²SCAN": 0.05}, "emitted_light_eV": {"DD-r²SCAN": 0.19}, "absorbed_light_that_frees_the_carrier_eV": {"HSE06": 2.66, "DD-r²SCAN": 3.26, "HISS": 3.54, "r²SCAN": 2.19}, "doubts_on_the_cross_section": "A value over 1.6e-13 cm² passes what s-wave scattering allows at 300 K, so it only shows that the capture is very fast.", "direct_multiphonon_cross_section_at_300_K_cm²": {"HSE06": 3e-13, "DD-r²SCAN": 3.4e-13, "HISS": 7e-13, "r²SCAN": 9e-14}, "its_range_among_the_hybrids_in_decades": 0.4, "in_HSE06": {"coupling_eV_per_u½Å": 0.12, "coupling_taken_at": "Mg_Ga–v_O(-1)", "Sommerfeld_factor_at_300_K": 1.0, "coefficient_at_300_K_cm³_per_s": 6.7e-06, "cross_section_cm²": {"150 K": 4.7e-13, "450 K": 2.3e-13}, "its_activation_energy_near_300_K_eV": -0.02}}, "hole_capture": {"reaction": "Mg_Ga–v_O(-1) + h⁺ → Mg_Ga–v_O(0)", "centre": "attractive", "energy_released_eV": {"HSE06": 3.15, "DD-r²SCAN": 4.03, "HISS": 3.94, "r²SCAN": 2.26}, "barrier_rests_on_an_extended_curve_in": "HSE06 and r²SCAN", "Marcus's_barrier_eV": {"HSE06": 0.52, "DD-r²SCAN": 1.02, "HISS": 0.68, "r²SCAN": 0.19}, "emitted_light_eV": {"HSE06": 1.55, "DD-r²SCAN": 2.29, "HISS": 1.85, "r²SCAN": 0.83}, "its_width_at_0_K_eV": {"HSE06": 0.53, "DD-r²SCAN": 0.56, "HISS": 0.56, "r²SCAN": 0.5}, "absorbed_light_that_frees_the_carrier_eV": {"DD-r²SCAN": 5.35, "HISS": 5.36}, "doubts_on_the_cross_section": "An attractive centre often captures much faster through its hydrogen-like states.", "direct_multiphonon_cross_section_at_300_K_cm²": {"HSE06": 9.4e-19, "DD-r²SCAN": 2.1e-23, "HISS": 2.9e-20, "r²SCAN": 2.7e-15}, "its_range_among_the_hybrids_in_decades": 4.7, "in_HSE06": {"coupling_eV_per_u½Å": 0.0076, "coupling_taken_at": "Mg_Ga–v_O(0)", "Sommerfeld_factor_at_300_K": 28.0, "coefficient_at_300_K_cm³_per_s": 5.7e-12, "cross_section_cm²": {"150 K": 1.1e-19, "450 K": 6.2e-18}, "its_activation_energy_near_300_K_eV": 0.11}}, "agreement_between_methods": {"the_level_lies": {"in the gap's upper half": "HSE06, DD-r²SCAN, HISS and r²SCAN"}, "the_lower_barrier_on_the_curves_is": {"the electron's": "HSE06, DD-r²SCAN, HISS and r²SCAN"}, "the_electron's_capture_is": {"not inverted": "HSE06 and r²SCAN", "inverted": "DD-r²SCAN and HISS"}, "the_hole's_capture_is": {"inverted": "HSE06, DD-r²SCAN, HISS and r²SCAN"}, "range_of_λ_among_the_hybrids_as_percent_of_its_mean": 21}, "atoms_in_HSE06": {"orbital_that_takes_the_carrier": "By Löwdin's projections at x = 0.5 and one k-point, which can make like atoms differ, it has 42% on Ga1 (mostly p), 13% on Ga2 (mostly p) and 6% on O6 (mostly p), and 5% on the half of the atoms that is furthest from the defect.", "bonds_and_near_distances_that_change_most_Å_from_0_to_-1": ["Ga1–Ga2 3.514 → 2.815", "Ga2–O9 1.926 → 2.246", "Ga1–Mg1 3.443 → 3.177", "Ga2–Mg1 3.304 → 3.061", "Ga1–O8 1.880 → 2.008", "Ga2–O5 1.971 → 2.058", "Ga3–O9 2.115 → 2.039", "Ga1–O7 1.844 → 1.919", "Ga1–O6 1.847 → 1.914"], "shortest_distances_between_a_vacancy's_neighbours_Å": ["Ga–Ga 3.51 → 2.82 (3.30 in the perfect crystal)", "Ga–Mg 3.30 → 3.06 (3.04 in the perfect crystal)", "Ga–Mg 3.44 → 3.18 (3.30 in the perfect crystal)"], "columns": "atom | place at x = 0, in Å from the defect's middle | move to x = 1, in Å | moments at x = 0 and 1, in μB | Bader charges likewise", "nearest_atoms": ["Mg1 | -0.20 0.82 0.64 | 0.01 -0.03 -0.03 | 0.07 0.00 | 1.74 1.74", "Ga1 | -0.24 -0.82 -2.39 | 0.04 -0.07 0.30 | 0.44 0.00 | 1.36 1.04", "O1 | -2.09 0.69 0.14 | -0.02 0.00 0.03 | 0.01 0.00 | -1.41 -1.41", "O2 | 0.23 2.29 -0.65 | 0.00 0.00 0.00 | 0.01 0.00 | -1.41 -1.41", "O3 | -0.31 2.32 1.99 | 0.00 -0.01 -0.01 | 0.00 0.00 | -1.40 -1.40", "O4 | 1.76 0.67 1.21 | 0.01 0.02 0.01 | 0.01 0.00 | -1.41 -1.41", "O5 | -0.33 -0.90 1.87 | 0.02 0.03 0.01 | 0.01 0.00 | -1.40 -1.40", "Ga2 | -0.22 -2.48 0.70 | 0.09 0.22 -0.33 | 0.08 0.00 | 1.96 1.70", "O6 | -1.26 -2.33 -2.69 | -0.01 -0.01 -0.03 | 0.07 0.00 | -1.32 -1.34", "O7 | -1.25 0.70 -2.69 | 0.02 -0.07 0.05 | 0.06 0.00 | -1.32 -1.33", "O8 | 1.07 -0.82 -3.74 | -0.01 -0.01 0.08 | 0.04 0.00 | -1.34 -1.35", "O9 | -0.33 -3.91 1.99 | 0.01 0.03 -0.08 | 0.00 0.00 | -1.35 -1.35", "Ga3 | -0.15 -5.43 0.53 | -0.01 0.06 0.00 | 0.00 0.00 | 2.05 2.05"]}, "curves_in_HSE06": {"columns": "x | Q in u½Å | the cell's energy in eV above its own minimum, of Mg_Ga–v_O(0) | of Mg_Ga–v_O(-1). Brackets mark a point that the curve leaves out, as one charge's electrons are changing their state there or before it, and a dash one that wasn't obtained.", "points": ["-1.15 | -5.48 | 2.647 | (4.336)", "-0.89 | -4.23 | 1.437 | (3.121)", "-0.61 | -2.92 | 0.630 | (2.225)", "-0.32 | -1.52 | 0.159 | 1.530", "0.00 | 0.00 | 0.000 | 0.947", "0.25 | 1.19 | 0.088 | 0.576", "0.50 | 2.38 | 0.339 | 0.280", "0.75 | 3.57 | 0.747 | 0.077", "1.00 | 4.76 | 1.312 | 0.000", "1.35 | 6.41 | 2.368 | 0.190", "1.60 | 7.61 | (3.342) | 0.646", "1.84 | 8.75 | (4.380) | 1.456", "2.06 | 9.80 | – | 2.672"]}, "host_crystal": {"primitive_cell_Å": ["0.0000 3.0398 0.0000", "-1.3888 0.0000 5.6410", "6.1283 -1.5199 0.0022"], "supercell_matrix": [[-2, -2, -1], [-4, 1, 0], [1, -1, -2]], "nearest_image_Å": 12.6, "means_over_directions_in_r²SCAN": {"optical_permittivity": 3.78, "static_permittivity": 11.0, "mean_longitudinal_optical_phonon_meV": 80}, "masses_of_one_band_and_valley_in_HSE06": {"electron": {"density_of_states": 0.27, "harmonic_mean": 0.27}, "hole": {"density_of_states": 3.7, "harmonic_mean": 3.6}}}, "notes_on_the_results": {"notes_with_values_in_HSE06_unless_they_name_another_method": ["Mg_Ga–v_O(0) is never the lowest charge (a negative U), by at least 0.44 eV: +1 and -1 are equal at 3.02 eV from the valence band's edge, though their lowest states and its own aren't all on one kind of site.", "This Mg_Ga–v_O(-1) lies 0.57 eV above the lowest that was found at that charge, which lies on site 2 of Ga's 2 kinds (6 O at a mean 2.00 Å in the crystal) and site 3 of O's 3 kinds (3 Ga at a mean 1.87 Å in the crystal). The level between the two charges' lowest states, which needs a change of site, is at 2.59 eV from the valence band's edge."]}, "run_times": ["HSE06 relaxation and search for lower electronic states in our DFT code, 4 runs (169 atoms): 25 to 26 s each on one H100.", "HSE06 in our DFT code: both charges' relaxations, the points of both curves, and the searches for lower electronic states (169 atoms): 222 s on one H100.", "HSE06 relaxation of the perfect supercell, and band edges in the primitive cell, in our DFT code (170 atoms): 19 s on one H200.", "HSE06 electron–phonon couplings with the band edges in our DFT code (169 atoms): 169 s on one H100.", "DD-r²SCAN in our DFT code: both charges' relaxations, the points of both curves, and the searches for lower electronic states (169 atoms): 231 s on one H100.", "DD-r²SCAN relaxation of the perfect supercell, and band edges in the primitive cell, in our DFT code (170 atoms): 17 s on one H200.", "HISS in our DFT code: both charges' relaxations, the points of both curves, and the searches for lower electronic states (169 atoms): 256 s on one H100.", "HISS relaxation of the perfect supercell, and band edges in the primitive cell, in our DFT code (170 atoms): 51 s on one H200.", "r²SCAN in our DFT code: both charges' relaxations, the points of both curves, and the searches for lower electronic states (169 atoms): 819 s on 32 vCPUs (AMD EPYC 9755).", "r²SCAN relaxation of the perfect supercell, and band edges in the primitive cell, in our DFT code (170 atoms): 20 s on 32 vCPUs (AMD EPYC)."]}